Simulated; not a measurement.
{"formula": "NaTlTe2", "space_group": "P-6m2", "property": "relaxed structure and formation energy", "method": {"name": "r²SCAN+rVV10", "program": "our DFT code"}, "notes": ["The values with spin–orbit coupling rest on a further run, with no atom moved. All the others leave it out. In our tests on six compounds, our DFT code and VASP differed by 0.01 eV per atom on average in the coupling's effect on the formation energy.", "The hull is built from a list of measured and predicted phases of these elements, in the same method. Most of those were relaxed by a learned potential and then loosely by DFT, which in a few left the potential's cell as it was.", "Without spin–orbit coupling, which lowers free atoms of Tl, Pb, Bi and Po, the cohesive energy is too high.", "The formation energy is relative to bcc Na, hcp Tl and trigonal Te."], "caution": "Some of these results are doubtful; see the notes after them.", "values": {"formation_energy_eV_per_atom": -0.512, "energy_above_hull_meV_per_atom": 57, "cohesive_energy_eV_per_atom": 2.64, "band_gap_eV": 0.0, "states_at_fermi_level_per_eV_per_atom": 0.013, "unenhanced_sommerfeld_coefficient_mJ_per_K2_per_mol_of_atoms": 0.03, "density_g_per_cm3": 5.72, "volume_Å3_per_atom": 35.03, "magnetic_order": "none", "formation_energy_with_spin_orbit_eV_per_atom": -0.485, "band_gap_with_spin_orbit_eV": 0.0, "states_at_fermi_level_with_spin_orbit_per_eV_per_atom": 0.04, "dimensions_of_bonding": 3, "is_polar": false, "nearest_neighbours_Å": {"Te–Te": 2.87, "Na–Te": 3.2, "Tl–Te": 3.41}, "neighbours": {"Na": "6 Te at 3.20 Å", "Tl": "6 Te at 3.41 Å [distorted TlTe₆ trigonal prism]", "Te": "1 Te at 2.87 Å, 3 Na at 3.20 Å and 3 Tl at 3.41 Å"}, "lowest_mixture_of_other_formulas": [{"formula": "Tl5Te3", "space_group": "I4/mcm", "share_of_atoms": 0.4, "formation_energy_eV_per_atom": -0.338, "structure_is_from": "the Materials Project"}, {"formula": "NaTe3", "space_group": "P-3c1", "share_of_atoms": 0.36, "formation_energy_eV_per_atom": -0.471, "structure_is_from": "the Materials Project"}, {"formula": "Na2Te", "space_group": "Fm-3m", "share_of_atoms": 0.24, "formation_energy_eV_per_atom": -1.104, "structure_is_from": "the Materials Project"}], "energy_above_that_mixture_meV_per_atom": 57}, "structure": {"cell": {"a": 4.962, "c": 6.57}, "sites": [["Na", "1a", 0, 0, 0], ["Tl", "1d", "1/3", "2/3", 0.5], ["Te", "2i", "2/3", "1/3", 0.2181]], "relaxed_in": "r²SCAN+rVV10", "before_relaxation": {"source": "a calculated one, made by putting other elements into a structure from the Materials Project or the Crystallography Open Database and relaxing it with the learned potential PET-OMat", "space_group": "P-6m2", "cell": {"a": 5.194, "c": 6.299}, "sites": [["Na", "1a", 0, 0, 0], ["Tl", "1d", "1/3", "2/3", 0.5], ["Te", "2i", "2/3", "1/3", 0.2382]]}}, "notes_on_the_results": {"notes": ["DFT reaches this structure both by itself and after a learned potential has taken the relaxation's first steps. No distortion of lower symmetry was looked for, except any that an order of spins or orbitals brings, so the crystal may be unstable against one.", "The states at the Fermi level are averaged over about 0.1 eV. The mesh of k-points doesn't resolve so few, so they and the Sommerfeld coefficient are only rough.", "Through its 6 Te, Na shares edges with 6 Na and 6 Tl, and corners with 6 Tl. Through its 6 Te, Tl shares edges with 6 Na and 6 Tl, and corners with 6 Na.", "Another structure of this formula, one built by analogy with a form of NaInTe₂, in space group I4/mcm, lies 1 meV per atom above the crystal, which counts as a tie, and its volume is about 11% smaller.", "No moments survive from a start with parallel spins.", "Any gap is under 0.05 eV, as the valence and conduction bands touch or nearly do. They are at most 0.02 eV apart.", "With spin–orbit coupling it has no gap, as the valence and conduction bands overlap by at least 0.11 eV.", "Its bands, in r²SCAN+rVV10, touch or overlap only slightly, and that functional can close a real gap."], "on_the_method": {"known_error": "On compounds with a large volume per atom in our tests, it missed measured formation enthalpies by 0.06 eV per atom and volumes by 1.7% on average. Its competing phases and elements may have used any of our builds. Put on one zero, their energies agreed within 0.13 meV per atom in nine of ten, but about one magnetic run in fifty ended in another state."}}, "run_times": {"relaxation_and_ground_state": ["The learned potential PET-MAD, first guess at the structure, which DFT may not use (4 atoms): 11 s on 4 vCPUs (AMD EPYC).", "Our DFT code, r²SCAN+rVV10 single point, 4 runs (4 atoms, 100 k-points): from 3 s (light settings) to 8 s (spin-polarised) on 4 vCPUs, summing to 25 s.", "Our DFT code, r²SCAN+rVV10 relaxation, 4 runs (4 atoms): from 8 s (100 k-points, 5 steps) to 15 s (180 k-points, 7 steps) on 4 vCPUs, summing to 43 s.", "Our DFT code, r²SCAN+rVV10 single point with band energies, 6 runs (4 atoms, 245 k-points): from 5 s (bands at 8 k-points) to 46 s (bands at 447 k-points) on 4 vCPUs (Intel Xeon), summing to 92 s.", "Our DFT code, r²SCAN+rVV10 single point with density of states (4 atoms, 1,296 k-points): 21 s on 4 vCPUs (Intel Xeon 6975P-C).", "Our DFT code, r²SCAN+rVV10+SOC single point with density of states (4 atoms, 1,296 k-points): 4 s on one H100 GPU.", "Our DFT code, r²SCAN+rVV10+SOC single point with band energies (4 atoms, 1,296 k-points, bands at 9 k-points): 3 s on one H100 GPU.", "Together these used 13 vCPU-minutes and 7 s of an H100."]}}